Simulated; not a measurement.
{"formula": "KYTi2O6", "space_group": "C2/c", "property": "relaxed structure and formation energy", "method": {"name": "r²SCAN", "program": "dft", "known_error": "On oxides and halides in our tests, it missed measured formation enthalpies by 0.07 eV per atom and volumes by 1% on average. Its competing phases and elements may have used any of our builds. Put on one zero, their energies agreed within 0.13 meV per atom in nine of ten, but about one magnetic run in fifty ended in another state."}, "notes": ["A learned potential took the relaxation's first steps, and DFT finished it. No distortion of lower symmetry was looked for, except any that an order of spins or orbitals brings, so the crystal may be unstable against one.", "The hull is built from a list of measured and predicted phases of these elements, in the same method. Most of those were relaxed by a learned potential and then loosely by DFT, which in a few left the potential's cell as it was.", "In our tests the cohesive energies of 22 transition metals missed by 0.4 eV per atom on average, and a compound carries its elements' errors in proportion.", "A label such as O1 counts that element's sites, in the structure's order.", "The formation energy is relative to bcc K, hcp Y (ferromagnetic in r²SCAN, unlike the real metal; the moments lower that metal by about 40 meV per Y atom), ω-Ti (lower in r²SCAN than its usual form) and O₂ molecules.", "Our list of phases has no other structure of this formula, so none was compared.", "In a wide-gap oxide of Ti, V, Nb, Ta, Mo or W, the gap in r²SCAN is typically 0 to 15% below the measured edge of absorption, by our tests."], "structure": {"cell": {"a": 10.625, "b": 9.902, "c": 6.022, "beta": 105.89}, "sites": [["K", "4e", 0, 0.1888, 0.25], ["Y", "4e", 0, 0.5965, 0.25], ["Ti", "8f", 0.2105, 0.0882, 0.7831], ["O", "8f", 0.1112, 0.422, 0.1293], ["O", "8f", 0.147, 0.2522, 0.7152], ["O", "8f", 0.1505, 0.0129, 0.0165]], "relaxed_in": "r²SCAN", "before_relaxation": {"source": "a calculated one from the Alexandria database", "space_group": "C2/c", "cell": {"a": 10.753, "b": 10.017, "c": 6.103, "beta": 106.1}, "sites": [["K", "4e", 0, 0.1891, 0.25], ["Y", "4e", 0, 0.5966, 0.25], ["Ti", "8f", 0.2107, 0.0875, 0.7837], ["O", "8f", 0.1112, 0.4224, 0.1284], ["O", "8f", 0.1455, 0.2506, 0.7177], ["O", "8f", 0.152, 0.0116, 0.016]]}}, "values": {"formation_energy_eV_per_atom": -3.303, "energy_above_hull_meV_per_atom": 20, "cohesive_energy_eV_per_atom": 6.44, "band_gap_eV": 4.5, "gap_is_direct": false, "least_direct_gap_eV": 4.62, "density_g_per_cm3": 3.49, "volume_Å3_per_atom": 15.23, "magnetic_order": "none", "dimensions_of_bonding": 3, "is_polar": false, "nearest_neighbours_Å": {"Ti–O": 1.76, "Y–O": 2.22, "K–O": 2.78}, "neighbours": {"K": "8 O (4 at 2.78, 2 at 2.88 and 2 at 2.97 Å)", "Y": "6 O (2 at 2.22, 2 at 2.27 and 2 at 2.32 Å) [YO₆ octahedron, angles 78 to 98°]", "Ti": "4 O (1 at 1.76, 1 at 1.82 and 2 at 1.85 Å) [TiO₄ tetrahedron, angles 106 to 115°]", "O1": "1 Ti at 1.82 Å, 2 Y at 2.27 and 2.32 Å and 1 K at 2.78 Å", "O2": "1 Ti at 1.76 Å, 1 Y at 2.22 Å and 1 K at 2.88 Å", "O3": "2 Ti at 1.85 Å (140° apart) and 2 K at 2.78 and 2.97 Å"}, "shortest_distances_of_other_pairs_Å": {"Ti–Ti": 3.48, "K–Ti": 3.51, "Y–Ti": 3.55, "Y–Y": 3.57, "K–Y": 3.69}, "lowest_mixture_of_other_formulas": [{"formula": "K2Ti3O7", "space_group": "P2_1/m", "share_of_atoms": 0.6, "formation_energy_eV_per_atom": -3.044, "structure_is_by_analogy": true}, {"formula": "Y2TiO5", "space_group": "Pnma", "share_of_atoms": 0.4, "formation_energy_eV_per_atom": -3.742, "structure_is_from": "the Materials Project"}], "energy_above_that_mixture_meV_per_atom": 20}, "notes_on_the_results": {"notes": ["Through its 6 O, Y shares edges with 2 Y, and corners with 6 Ti. Through its 4 O, Ti shares corners with 3 Y and 2 Ti (Ti–O–Ti 140°). That count leaves out K.", "No moments survive from a start with parallel spins.", "The band gap is indirect, from Γ to a point near k = (0.18, 0, 0.4). The least direct gap lies at a point near k = (0.1, 0, 0.33). Here k is in the reciprocal axes of the conventional cell."]}, "run_times": {"relaxation_and_ground_state": ["The learned potential PET-MAD, first guess at the structure, which DFT may not use (20 atoms): 13 s on 4 vCPUs (Intel Xeon).", "r²SCAN single point (20 atoms, 36 k-points, spin-polarised): 29 s on 4 vCPUs (Intel Xeon).", "r²SCAN single point (20 atoms, 120 k-points): 13 s on 16 vCPUs (Intel Xeon).", "r²SCAN relaxation (20 atoms, 36 k-points, 5 steps): 12 s on 16 vCPUs (Intel Xeon).", "r²SCAN single point with band energies (20 atoms, 36 k-points, bands at 76 k-points): 19 s on 16 vCPUs (Intel Xeon).", "r²SCAN single point with band energies, 2 runs (20 atoms, 36 k-points): 23 s (bands at 16 k-points) and 26 s (bands at 15 k-points) on 4 vCPUs (Intel Xeon).", "Together these used 18 vCPU-minutes."]}}